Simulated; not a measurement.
{"formula": "Rb2UF6", "space_group": "Cmcm", "property": "infrared spectrum", "method": {"name": "r²SCAN+U (U = 1 eV on uranium), from the harmonic vibrations at Γ and the Born charges, with those charges from Berry phases, and with the electronic permittivity in HSE06", "program": "dft", "known_error": "In our tests of r²SCAN on 200 measured infrared and Raman lines of 41 crystals, half of the frequencies were within 1.6% and nine in ten within 7%, soft ones worst, but no intensity was compared with a measurement; none of those tests was on a magnet."}, "notes": ["In our tests HSE06's electronic permittivity was 5% below the measured one in MnO, and 7 to 25% below PBEsol+U's in four oxides.", "By symmetry, the optical modes are 9Ag + 7B1g + 4B2g + 7B3g, seen in Raman spectra alone; 6B1u + 8B2u + 6B3u, seen in infrared spectra alone; and 4Au, seen in neither.", "Only a few kinds of bond are examined in naming a mode's motion, so it may also stretch others.", "The magnetic order has less symmetry than the atoms, and the modes are averaged over its domains, so any splitting that it causes is left out.", "The lines are at their harmonic, transverse frequencies, and a negative one is imaginary. Stability away from Γ wasn't calculated. Intensities are areas, averaged over directions and for a mole of the formula as it's written. A relative one has the largest as 100, and is null where symmetry forbids the line. Brackets give the direction of the field that is absorbed. Only the main shares of the kinetic energy are given.", "The values leave out spin–orbit coupling.", "The remaining notes are on the crystal's structure and ground state.", "A real form can lie above another if it is made at high pressure or temperature. DFT can also misrank two forms, as r²SCAN puts rutile above anatase, and hcp Co above bcc.", "The ground state's moments on uranium are the spins alone, without the orbital moments that spin–orbit coupling brings. The real moments on uranium, and their order, may be quite different, or they may vanish.", "In our tests on UO₂, CeO₂ and CeF₃, the gap in r²SCAN+U was about 1 to 3 eV too narrow (against the measured gaps in Chen and Kaltsoyannis, J. Phys. Chem. C 126, 11426, 2022; Lukens et al., Chemical Science, 2023; and Itoh et al., Journal of Luminescence, 2009).", "With spin–orbit coupling a gap in r²SCAN+U is usually too narrow, so it needn't be nearer the real one than the gap without.", "r²SCAN+U can choose the wrong magnetic order, or give one to a crystal that really has none."], "caution": "Some of these results are doubtful; see the notes after them.", "values": {"infrared_active_lines": 20, "strongest_line_cm-1": 362, "its_intensity_km_per_mol": 530, "total_intensity_km_per_mol": 2027, "highest_polar_longitudinal_frequency_cm-1": 501, "lines": [{"frequency_cm-1": -14, "symmetry": "B2g", "relative_intensity": null, "raman_active": true, "kinetic_energy": "F 67%, Rb 33%"}, {"frequency_cm-1": 36, "symmetry": "B1g", "relative_intensity": null, "raman_active": true, "kinetic_energy": "F 50%, Rb 34%, U 15%"}, {"frequency_cm-1": 40, "symmetry": "Au", "relative_intensity": null, "raman_active": false, "kinetic_energy": "F 66%, Rb 34%"}, {"frequency_cm-1": 55, "symmetry": "B3u (∥ a)", "relative_intensity": 8, "raman_active": false, "kinetic_energy": "Rb 45%, F 44%"}, {"frequency_cm-1": 58, "symmetry": "B1u (∥ c)", "relative_intensity": 0, "raman_active": false, "kinetic_energy": "Rb 83%, U 16%"}, {"frequency_cm-1": 58, "symmetry": "B3g", "relative_intensity": null, "raman_active": true, "kinetic_energy": "Rb 99%"}, {"frequency_cm-1": 70, "symmetry": "Au", "relative_intensity": null, "raman_active": false, "kinetic_energy": "Rb 66%, F 34%"}, {"frequency_cm-1": 72, "symmetry": "Ag", "relative_intensity": null, "raman_active": true, "kinetic_energy": "U 62%, Rb 20%, F 18%"}, {"frequency_cm-1": 80, "symmetry": "B1u (∥ c)", "relative_intensity": 3, "raman_active": false, "kinetic_energy": "Rb 79%, U 16%"}, {"frequency_cm-1": 83, "symmetry": "B1g", "relative_intensity": null, "raman_active": true, "kinetic_energy": "F 56%, U 43%"}, {"frequency_cm-1": 87, "symmetry": "B2u (∥ b)", "relative_intensity": 7, "raman_active": false, "kinetic_energy": "Rb 70%, U 21%"}, {"frequency_cm-1": 89, "symmetry": "B3g", "relative_intensity": null, "raman_active": true, "kinetic_energy": "Rb 98%"}, {"frequency_cm-1": 90, "symmetry": "B2g", "relative_intensity": null, "raman_active": true, "kinetic_energy": "Rb 65%, F 35%"}, {"frequency_cm-1": 91, "symmetry": "Ag", "relative_intensity": null, "raman_active": true, "kinetic_energy": "Rb 96%"}, {"frequency_cm-1": 97, "symmetry": "B1g", "relative_intensity": null, "raman_active": true, "kinetic_energy": "Rb 62%, F 22%, U 16%"}, {"frequency_cm-1": 108, "symmetry": "Ag", "relative_intensity": null, "raman_active": true, "kinetic_energy": "Rb 82%"}, {"frequency_cm-1": 112, "symmetry": "B2u (∥ b)", "relative_intensity": 5, "raman_active": false, "kinetic_energy": "Rb 93%"}, {"frequency_cm-1": 124, "symmetry": "B3u (∥ a)", "relative_intensity": 5, "raman_active": false, "kinetic_energy": "F 70%, Rb 22%"}, {"frequency_cm-1": 125, "symmetry": "B3g", "relative_intensity": null, "raman_active": true, "kinetic_energy": "F 72%, U 27%"}, {"frequency_cm-1": 126, "symmetry": "B1u (∥ c)", "relative_intensity": 16, "raman_active": false, "kinetic_energy": "F 92%"}, {"frequency_cm-1": 138, "symmetry": "B3g", "relative_intensity": null, "raman_active": true, "kinetic_energy": "F 54%, U 43%"}, {"frequency_cm-1": 143, "symmetry": "B2g", "relative_intensity": null, "raman_active": true, "kinetic_energy": "F 98%"}, {"frequency_cm-1": 146, "symmetry": "Au", "relative_intensity": null, "raman_active": false, "kinetic_energy": "F 99%"}, {"frequency_cm-1": 165, "symmetry": "B1g", "relative_intensity": null, "raman_active": true, "kinetic_energy": "F 91%"}, {"frequency_cm-1": 166, "symmetry": "B1u (∥ c)", "relative_intensity": 33, "raman_active": false, "kinetic_energy": "F 92%"}, {"frequency_cm-1": 171, "symmetry": "B2u (∥ b)", "relative_intensity": 13, "raman_active": false, "kinetic_energy": "F 91%"}, {"frequency_cm-1": 171, "symmetry": "Ag", "relative_intensity": null, "raman_active": true, "kinetic_energy": "F 84%, U 16%"}, {"frequency_cm-1": 189, "symmetry": "B2g", "relative_intensity": null, "raman_active": true, "kinetic_energy": "F 100%"}, {"frequency_cm-1": 197, "symmetry": "B3u (∥ a)", "relative_intensity": 3, "raman_active": false, "kinetic_energy": "F 87%"}, {"frequency_cm-1": 223, "symmetry": "B3u (∥ a)", "relative_intensity": 18, "raman_active": false, "kinetic_energy": "F 92%"}, {"frequency_cm-1": 224, "symmetry": "Au", "relative_intensity": null, "raman_active": false, "kinetic_energy": "F 100%"}, {"frequency_cm-1": 227, "symmetry": "B3g", "relative_intensity": null, "raman_active": true, "kinetic_energy": "F 82%, U 17%"}, {"frequency_cm-1": 235, "symmetry": "B1g", "relative_intensity": null, "raman_active": true, "kinetic_energy": "F 95%"}, {"frequency_cm-1": 252, "symmetry": "B1u (∥ c)", "relative_intensity": 0, "raman_active": false, "kinetic_energy": "F 98%", "motion": "stretches U–F"}, {"frequency_cm-1": 266, "symmetry": "B2u (∥ b)", "relative_intensity": 35, "raman_active": false, "kinetic_energy": "F 83%, U 17%", "motion": "stretches U–F"}, {"frequency_cm-1": 271, "symmetry": "Ag", "relative_intensity": null, "raman_active": true, "kinetic_energy": "F 99%"}, {"frequency_cm-1": 292, "symmetry": "B2u (∥ b)", "relative_intensity": 12, "raman_active": false, "kinetic_energy": "F 96%"}, {"frequency_cm-1": 300, "symmetry": "Ag", "relative_intensity": null, "raman_active": true, "kinetic_energy": "F 100%", "motion": "stretches U–F"}, {"frequency_cm-1": 304, "symmetry": "B3u (∥ a)", "relative_intensity": 0, "raman_active": false, "kinetic_energy": "F 100%", "motion": "stretches U–F"}, {"frequency_cm-1": 306, "symmetry": "B1g", "relative_intensity": null, "raman_active": true, "kinetic_energy": "F 100%", "motion": "stretches U–F"}, {"frequency_cm-1": 316, "symmetry": "B1u (∥ c)", "relative_intensity": 80, "raman_active": false, "kinetic_energy": "F 91%", "motion": "stretches U–F"}, {"frequency_cm-1": 318, "symmetry": "B3g", "relative_intensity": null, "raman_active": true, "kinetic_energy": "F 98%", "motion": "stretches U–F"}, {"frequency_cm-1": 338, "symmetry": "B2u (∥ b)", "relative_intensity": 34, "raman_active": false, "kinetic_energy": "F 97%", "motion": "stretches U–F"}, {"frequency_cm-1": 345, "symmetry": "Ag", "relative_intensity": null, "raman_active": true, "kinetic_energy": "F 94%", "motion": "stretches U–F"}, {"frequency_cm-1": 355, "symmetry": "B3g", "relative_intensity": null, "raman_active": true, "kinetic_energy": "F 91%", "motion": "stretches U–F"}, {"frequency_cm-1": 360, "symmetry": "B1g", "relative_intensity": null, "raman_active": true, "kinetic_energy": "F 86%", "motion": "stretches U–F"}, {"frequency_cm-1": 362, "symmetry": "B3u (∥ a)", "relative_intensity": 100, "raman_active": false, "kinetic_energy": "F 84%, U 16%", "motion": "stretches U–F"}, {"frequency_cm-1": 375, "symmetry": "Ag", "relative_intensity": null, "raman_active": true, "kinetic_energy": "F 98%", "motion": "stretches U–F"}, {"frequency_cm-1": 391, "symmetry": "B2u (∥ b)", "relative_intensity": 9, "raman_active": false, "kinetic_energy": "F 97%", "motion": "stretches U–F"}, {"frequency_cm-1": 484, "symmetry": "Ag", "relative_intensity": null, "raman_active": true, "kinetic_energy": "F 100%", "motion": "stretches U–F"}, {"frequency_cm-1": 501, "symmetry": "B2u (∥ b)", "relative_intensity": 0, "raman_active": false, "kinetic_energy": "F 100%", "motion": "stretches U–F"}]}, "structure": {"cell": {"a": 6.961, "b": 12.165, "c": 7.52}, "sites": [["Rb", "8f", 0, 0.1564, 0.0009], ["U", "4c", 0, 0.4476, 0.25], ["F", "8f", 0, 0.3984, 0.5437], ["F", "8g", 0.1951, 0.2978, 0.25], ["F", "8g", 0.2013, 0.0072, 0.25]], "relaxed_in": "r²SCAN+U (U = 1 eV on uranium)", "starting_structure": "a measured one from the Crystallography Open Database"}, "ground_state": {"method": "r²SCAN+U", "program": "dft", "energy_above_hull_meV_per_atom": 8, "magnetic_order": "ferromagnetic", "kind_of_order_is_decided_in_this_method": false}, "notes_on_the_results": {"notes": ["The Born charges, as means over directions and each element's atoms, are 1.27 for Rb, 4.74 for U and −1.21 for F. A line's dipole needn't follow from the mean Born charges, since their principal values run from −2.08 to −0.60 for F.", "The lowest vibration at Γ, at 14i cm⁻¹, is too near zero to tell whether the crystal would distort.", "The remaining notes are on the crystal's structure and ground state.", "The crystal lies 8 meV per atom above another structure of this formula, one built by analogy with a form of K₂UF₆, in space group Immm.", "The magnetic order is undecided, since the lowest states are too close to rank with confidence.", "An order of the f orbitals shifts atoms by up to 0.02 Å, which is averaged out in the structure that is given."]}, "run_times": {"this_property": ["r²SCAN+U finite-difference Γ-point phonons with their ground state (18 atoms, 48 k-points, spin-polarised): 34 min on 16 vCPUs (AMD EPYC).", "r²SCAN+U single point with Berry-phase polarisation, 33 runs (18 atoms, 100 k-points, spin-polarised): 77 s to 3.0 min each on 16 vCPUs (AMD EPYC), summing to 77 min.", "HSE06 single point (18 atoms, 3×3×3 k-mesh, spin-polarised): 4.7 min on 16 vCPUs (AMD EPYC).", "HSE06 DFPT permittivity and Born charges with their ground state (18 atoms, 3×3×3 k-mesh, spin-polarised): 32 min on 32 vCPUs (AMD EPYC).", "Together these used 48 vCPU-hours."]}}